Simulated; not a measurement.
{"formula": "Ag8SnSe6", "space_group": "Pmn2_1", "property": "relaxed structure and ground state", "method": {"name": "r²SCAN0", "program": "dft", "in_general": "The crystal is relaxed with density functional theory in a plane-wave PAW code, using r²SCAN0, a hybrid of r²SCAN with a quarter of exact exchange, with spin. DFT starts from a learned potential's guess (PET-MAD or PET-OMat) where that lies near the starting structure, and from the starting structure too where the guess goes far. A few collinear magnetic orders are tried wherever a moment survives, and the relaxation keeps the starting symmetry unless such an order lowers it. All this is at 0 K, for perfectly ordered crystals, without zero-point energy, spin–orbit coupling, a Hubbard U or long-range dispersion forces. Here r²SCAN relaxes each crystal first and searches its magnetic orders. r²SCAN0 then relaxes it again on a coarser k-mesh, and its energy is corrected to the usual mesh by the change that r²SCAN shows between the two. In HSE06, where we tested it, that leaves an error of about 2 meV per atom in an insulator, and up to 20 in a metal. Where both functionals give a crystal no moments and a gap of over 0.15 eV, and r²SCAN shows that the coarser mesh displaces its structure, that is corrected in the same way.", "caveats": ["r²SCAN0 is meant for wide gaps. In our tests, those that it put under 5 eV were 0.8 eV too wide on average."]}, "values": {"volume_Å3_per_atom": 23.3, "density_g_per_cm3": 6.92, "formation_energy_eV_per_atom": -0.315, "band_gap_eV": 1.64, "least_direct_gap_eV": 1.64, "magnetic_order": "none"}, "structure": {"cell": {"a": 8.004, "b": 7.869, "c": 11.098}, "sites": [["Ag", "2a", 0, 0.1141, 0], ["Ag", "2a", 0, 0.2217, 0.4356], ["Ag", "4b", 0.195, 0.6576, 0.1134], ["Ag", "4b", 0.2058, 0.6052, 0.8176], ["Ag", "4b", 0.2012, 0.0335, 0.2263], ["Sn", "2a", 0, 0.7464, 0.4749], ["Se", "2a", 0, 0.2999, 0.2062], ["Se", "2a", 0, 0.4914, 0.6102], ["Se", "2a", 0, 0.7838, 0.9532], ["Se", "2a", 0, 1.0005, 0.6095], ["Se", "4b", 0.2407, 0.2543, 0.8497]], "relaxed_in": "r²SCAN0", "starting_structure": "a measured one from the Crystallography Open Database", "before_relaxation": {"space_group": "Pmn2_1", "cell": {"a": 7.917, "b": 7.822, "c": 11.045}, "sites": [["Ag", "2a", 0, 0.1106, 0], ["Ag", "2a", 0, 0.2229, 0.4368], ["Ag", "4b", 0.1839, 0.6562, 0.1106], ["Ag", "4b", 0.2044, 0.6023, 0.8099], ["Ag", "4b", 0.2058, 0.0287, 0.2284], ["Sn", "2a", 0, 0.7501, 0.4726], ["Se", "2a", 0, 0.303, 0.1999], ["Se", "2a", 0, 0.497, 0.6628], ["Se", "2a", 0, 0.784, 0.9569], ["Se", "2a", 0, 0.992, 0.6109], ["Se", "4b", 0.2387, 0.2485, 0.8506]]}}, "measured": ["The calculation began from the structure of COD 1509989 (Gulay et al., Journal of Alloys and Compounds, 2002, doi:10.1016/S0925-8388(01)01970-3)."], "notes_on_the_results": {"notes": ["Relaxed Ag₈SnSe₆: space group Pmn2_1, 30 atoms in the primitive cell, 23.30 Å³ per atom, 6.92 g/cm³", "Neighbours: Ag1 has 4 Se (1 at 2.65, 1 at 2.72 and 2 at 2.78 Å) and 2 Ag at 3.05 Å [AgSe₄, with angles of 88, 106, 107 and 134°]. Ag2 has 3 Se (1 at 2.60, 1 at 2.62 and 1 at 2.87 Å) and 6 Ag (2 at 3.02, 2 at 3.19 and 2 at 3.28 Å). Ag3 has 4 Se (3 at 2.57 to 2.76 and 1 at 3.38 Å) and 5 Ag at 3.12 to 3.31 Å [1 more Se at 3.63 Å]. Ag4 has 4 Se at 2.64 to 2.97 Å and 5 Ag at 3.02 to 3.31 Å. Ag5 has 3 Se (1 at 2.65, 1 at 2.69 and 1 at 2.73 Å) and 5 Ag at 3.05 to 3.22 Å. Sn has 4 Se (3 at 2.50 and 1 at 2.51 Å) [SnSe₄ tetrahedron]. Se1 has 8 Ag (6 at 2.62 to 2.76 and 2 at 3.38 Å). Se2 has 1 Sn at 2.51 Å and 5 Ag (2 at 2.71, 1 at 2.87 and 2 at 2.97 Å). Se3 has 5 Ag (2 at 2.57, 2 at 2.64 and 1 at 2.65 Å). Se4 has 1 Sn at 2.50 Å and 3 Ag (1 at 2.60 and 2 at 2.73 Å). Se5 has 1 Sn at 2.50 Å and 4 Ag at 2.69 to 2.80 Å. The shortest Ag–Sn distance is 3.77 Å.", "DFT ends in this structure both from the starting structure and from a learned potential's guess. Those two relaxations were in r²SCAN, from whose result r²SCAN0 went on.", "Formation energy: −0.315 eV per atom, from fcc Ag (space group Fm-3m), grey Sn (space group Fd-3m) and trigonal Se (space group P3_121).", "Magnetism: no moments. No lower state with moments came from a search in r²SCAN, or from a start with high spins in r²SCAN0.", "r²SCAN had relaxed the crystal to 23.23 Å³ per atom.", "Band gap (r²SCAN0): 1.64 eV, direct, at Γ. On this structure r²SCAN's gap is 0.30 eV, and direct. r²SCAN0 is meant for wide gaps. In our tests, those that it put under 5 eV were 0.8 eV too wide on average."]}, "run_times": {"this_calculation": ["The learned potential PET-MAD, first guess at the structure, which DFT may not use (30 atoms): 13 s on 4 vCPUs (AMD EPYC).", "r²SCAN single point, 7 runs (30 atoms): from 26 s (64 k-points) to 93 s (24 k-points, spin-polarised, light settings) on 16 vCPUs, summing to 5.9 min.", "r²SCAN single point, 2 runs (30 atoms): 21 s (8 k-points) and 57 s (24 k-points, light settings) on 4 vCPUs (AMD EPYC).", "r²SCAN relaxation, 2 runs (30 atoms, 7 steps): 36 s (24 k-points) and 47 s (36 k-points) on 16 vCPUs (AMD EPYC).", "r²SCAN0 single point, 3 runs (30 atoms): from 41 s (8 k-points) to 99 s (24 k-points) on 32 vCPUs (AMD EPYC), summing to 3.9 min.", "r²SCAN0 single point, 2 runs (30 atoms, 8 k-points): 4.0 min and 5.2 min (spin-polarised) on 32 vCPUs.", "PBEsol+U single point (30 atoms, 4 k-points, spin-polarised): 29 s on 4 vCPUs (AMD EPYC).", "r²SCAN0 relaxation (30 atoms, 8 k-points, 6 steps): 92 s on 32 vCPUs (AMD EPYC).", "r²SCAN single point with band energies, 2 runs (30 atoms, 36 k-points): 24 s (bands at 4 k-points) and 82 s (bands at 72 k-points) on 16 vCPUs (AMD EPYC).", "Together these used 10 vCPU-hours."]}}